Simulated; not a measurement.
{"material": "amorphous Lu₀.₇Y₀.₃O₁.₂₉N₀.₁₄ on GaN", "family": "amorphous insulators on GaN and silicon carbide", "design": {"channel": "GaN", "host": "Lu", "guest": "Y", "share": 0.3, "nitrogen": 0.1}, "what": "one cell of amorphous Lu₀.₇Y₀.₃O₁.₂₉N₀.₁₄", "formula": "Lu28Y12N6O51", "method": "Quenched from the melt with the learned potential PET-MAD, which also gave the vibrations, and relaxed with its cell in r²SCAN (our DFT code). The gap with vibrations is from one snapshot, so its difference from the gap at rest is noisy. A gap is at Γ. It passes over one filled level for every 20 anions, and up to as many empty ones that are spread over fewer than ten atoms. The optical permittivity is from r²SCAN in VASP.", "check_against_measurements": {"summary": "Barriers for holes were compared with 18 photoemission values from three groups, mostly of simple oxides on GaN. A change of insulator within one group's values was 0.63 eV off, against 1.03 eV for predicting no change, but among the metal oxides alone it was hardly better than predicting no change. Barriers for electrons failed the same check (1.6 eV off, no better than no change), and oxynitrides, the interface's own dipole and the other properties are unchecked.", "properties": {"barrier for holes": {"bar": "missed, with an error in a change of 0.63 eV, where 0.5 was allowed and predicting no change gives 1.03", "least_change_taken_as_resolved": "0.65 eV"}}, "failed": {"barrier for electrons": "an error in a change of 1.63 eV, against a bar of 0.50 and 1.60 for predicting no change"}}, "known_limit": "Against 12 measured cases on GaN and SiC, ten of this method's conduction edges were within about 0.8 eV, as often high as low. MgO's was about 3 eV too low, and that of an oxide of Al and Ti 1.5 eV too high. So a change in the barrier for electrons between insulators was no better than predicting none.", "caveats": ["By our own rule, a cell is partly crystallised if its cations' strongest Bragg peak is over half a perfect crystal's. Glassy ones have 0.15 to 0.4 of it, and some lie between.", "The hybrid's gaps of these glasses can miss those of real films by about 2 eV either way. Silica's is 9.9 eV against a measured 8.9 (Afanas'ev and Stesmans, 2000), and MgO's barriers on GaN are 2.3 eV for holes and 0.1 for electrons, against a measured 1.2 and 2.8 (Supardan and colleagues, 2019)."], "quench_ps": 13.8, "partly_crystallised": false, "density_g_cm3": 7.946, "optical_permittivity_zz": 3.995, "gap_ev": {"r2scan": 2.836, "hse06": 3.676, "dielectric_dependent_pbe0": 4.401, "dielectric_dependent_pbe0_with_vibrations": 4.039}, "cations": {"Lu": {"anions_around": 5.75, "median_bond_angstrom": 2.214}, "Y": {"anions_around": 6.25, "median_bond_angstrom": 2.317}}, "largest_force_left_ev_angstrom": 0.017, "structure_from_learned_potential": {"lattice_angstrom": [[11.269, 0.0, 0.0], [0.0, 11.269, 0.0], [0.0, 0.0, 11.269]], "sites_fractional": [["O", 0.3861, 0.9339, 0.8929], ["Y", 0.6637, 0.895, 0.292], ["N", 0.2233, 0.2119, 0.9043], ["O", 0.2624, 0.6934, 0.8577], ["Lu", 0.9445, 0.4679, 0.6463], ["Y", 0.4042, 0.2704, 0.8568], ["N", 0.9227, 0.7552, 0.8983], ["Lu", 0.939, 0.9952, 0.3436], ["O", 0.7768, 0.0432, 0.2325], ["O", 0.648, 0.6974, 0.2556], ["Lu", 0.9942, 0.777, 0.0729], ["O", 0.7409, 0.0594, 0.7087], ["Y", 0.414, 0.8187, 0.7123], ["O", 0.4205, 0.6741, 0.0497], ["O", 0.5573, 0.2775, 0.4689], ["Lu", 0.9072, 0.333, 0.368], ["Lu", 0.5348, 0.998, 0.9908], ["Lu", 0.1719, 0.2636, 0.6166], ["O", 0.304, 0.6315, 0.3469], ["Lu", 0.0152, 0.2613, 0.8687], ["O", 0.7731, 0.7321, 0.4616], ["O", 0.9688, 0.9162, 0.701], ["Y", 0.7003, 0.363, 0.5692], ["Lu", 0.4079, 0.0341, 0.2809], ["N", 0.571, 0.0224, 0.4132], ["O", 0.1708, 0.728, 0.1373], ["O", 0.1313, 0.9032, 0.9448], ["O", 0.0278, 0.276, 0.0661], ["O", 0.1711, 0.4871, 0.0255], ["Y", 0.5735, 0.3645, 0.114], ["Y", 0.1661, 0.7772, 0.3282], ["O", 0.5083, 0.2235, 0.2331], ["Lu", 0.2881, 0.8117, 0.0061], ["N", 0.4079, 0.3942, 0.017], ["N", 0.2361, 0.3768, 0.2657], ["O", 0.0462, 0.3652, 0.4993], ["O", 0.5283, 0.7708, 0.5276], ["O", 0.2342, 0.8873, 0.6817], ["O", 0.548, 0.3087, 0.7079], ["Y", 0.1544, 0.4967, 0.4073], ["Lu", 0.2134, 0.9917, 0.5252], ["Lu", 0.1602, 0.5237, 0.8367], ["Lu", 0.87, 0.174, 0.1183], ["O", 0.0629, 0.1362, 0.7325], ["O", 0.9803, 0.1677, 0.2758], ["O", 0.6614, 0.8667, 0.9561], ["Y", 0.9342, 0.7914, 0.552], ["O", 0.3323, 0.4487, 0.787], ["Lu", 0.4696, 0.1363, 0.5665], ["Lu", 0.6564, 0.9279, 0.5706], ["O", 0.034, 0.66, 0.4233], ["O", 0.7378, 0.8023, 0.6934], ["O", 0.8247, 0.4745, 0.4697], ["O", 0.2942, 0.9133, 0.3743], ["O", 0.3019, 0.4021, 0.5216], ["O", 0.0681, 0.8964, 0.4501], ["O", 0.765, 0.3043, 0.203], ["Lu", 0.5981, 0.7291, 0.0772], ["Lu", 0.5015, 0.6441, 0.3759], ["O", 0.8872, 0.6193, 0.1057], ["O", 0.3113, 0.1424, 0.6751], ["O", 0.0462, 0.6271, 0.6956], ["Lu", 0.6639, 0.1753, 0.339], ["O", 0.6354, 0.5624, 0.9788], ["O", 0.8519, 0.1486, 0.9296], ["Y", 0.8132, 0.9052, 0.832], ["O", 0.5719, 0.1848, 0.9483], ["Lu", 0.6653, 0.6522, 0.6102], ["Y", 0.1656, 0.1986, 0.3239], ["O", 0.5636, 0.52, 0.5059], ["Y", 0.8614, 0.6304, 0.3157], ["O", 0.0833, 0.1286, 0.4971], ["O", 0.2624, 0.1205, 0.181], ["O", 0.8356, 0.9665, 0.4917], ["Lu", 0.2131, 0.044, 0.8225], ["O", 0.798, 0.2177, 0.4727], ["Lu", 0.4509, 0.5566, 0.904], ["O", 0.9355, 0.8325, 0.2443], ["Lu", 0.7129, 0.2072, 0.8156], ["O", 0.498, 0.6274, 0.7302], ["O", 0.7727, 0.531, 0.714], ["O", 0.0912, 0.3813, 0.7355], ["O", 0.5047, 0.9805, 0.6683], ["Lu", 0.9998, 0.4626, 0.0917], ["Lu", 0.0839, 0.7937, 0.7901], ["Lu", 0.4114, 0.3405, 0.3581], ["Lu", 0.8175, 0.5919, 0.8976], ["O", 0.9887, 0.4761, 0.2786], ["Lu", 0.9099, 0.107, 0.6152], ["O", 0.3298, 0.1556, 0.4316], ["O", 0.8472, 0.29, 0.7023], ["O", 0.9482, 0.4572, 0.9039], ["Y", 0.312, 0.5405, 0.1586], ["Lu", 0.2341, 0.282, 0.0765], ["O", 0.4884, 0.4833, 0.2527], ["Lu", 0.4381, 0.4615, 0.6348], ["N", 0.512, 0.9111, 0.1602]]}, "structure_after_r2scan": {"lattice_angstrom": [[10.547, 0.517, -0.174], [0.517, 11.549, 0.142], [-0.174, 0.142, 11.811]], "sites_fractional": [["O", 0.4206, 0.9273, 0.8727], ["Y", 0.7119, 0.8948, 0.2024], ["N", 0.2309, 0.198, 0.9263], ["O", 0.2488, 0.6749, 0.8843], ["Lu", 0.9559, 0.5021, 0.6113], ["Y", 0.3788, 0.2889, 0.854], ["N", 0.9458, 0.7204, 0.8913], ["Lu", 0.9447, 0.0575, 0.3929], ["O", 0.8165, 0.0586, 0.2356], ["O", 0.6435, 0.7155, 0.2786], ["Lu", 0.9894, 0.7201, 0.0696], ["O", 0.7431, 0.0519, 0.773], ["Y", 0.4605, 0.8276, 0.716], ["O", 0.4316, 0.6691, 0.0445], ["O", 0.5604, 0.2618, 0.4606], ["Lu", 0.8959, 0.3493, 0.3544], ["Lu", 0.5439, 0.0092, 0.9813], ["Lu", 0.1429, 0.2566, 0.6243], ["O", 0.2938, 0.6181, 0.3315], ["Lu", 0.0209, 0.2714, 0.88], ["O", 0.7834, 0.733, 0.5112], ["O", 0.9559, 0.9017, 0.7155], ["Y", 0.7033, 0.3481, 0.5633], ["Lu", 0.4068, 0.9937, 0.2765], ["N", 0.6014, 0.986, 0.3481], ["O", 0.1828, 0.7593, 0.1362], ["O", 0.1574, 0.9193, 0.9264], ["O", 0.0494, 0.2895, 0.0714], ["O", 0.0996, 0.5539, 0.056], ["Y", 0.5746, 0.3519, 0.0798], ["Y", 0.1422, 0.7724, 0.314], ["O", 0.5231, 0.2541, 0.2271], ["Lu", 0.3189, 0.8329, 0.0246], ["N", 0.3761, 0.4106, 0.0109], ["N", 0.2587, 0.3836, 0.2597], ["O", 0.046, 0.3684, 0.4858], ["O", 0.5166, 0.772, 0.5322], ["O", 0.2503, 0.8861, 0.6791], ["O", 0.5405, 0.3158, 0.6953], ["Y", 0.1581, 0.492, 0.3912], ["Lu", 0.2394, 0.9619, 0.5135], ["Lu", 0.1113, 0.5411, 0.8513], ["Lu", 0.9053, 0.181, 0.1263], ["O", 0.0609, 0.1391, 0.747], ["O", 0.0101, 0.1985, 0.2913], ["O", 0.7249, 0.9166, 0.0116], ["Y", 0.9641, 0.7969, 0.5599], ["O", 0.3039, 0.4605, 0.7783], ["Lu", 0.4632, 0.1576, 0.5806], ["Lu", 0.6522, 0.9044, 0.5066], ["O", 0.0361, 0.6557, 0.4377], ["O", 0.6757, 0.7529, 0.7621], ["O", 0.8029, 0.4816, 0.4659], ["O", 0.3221, 0.8552, 0.3675], ["O", 0.303, 0.3705, 0.5079], ["O", 0.0726, 0.8999, 0.4367], ["O", 0.7972, 0.3327, 0.1786], ["Lu", 0.6129, 0.6258, 0.1187], ["Lu", 0.4688, 0.6936, 0.3785], ["O", 0.8167, 0.6176, 0.0825], ["O", 0.3184, 0.1747, 0.6981], ["O", 0.0493, 0.6423, 0.6839], ["Lu", 0.6593, 0.1569, 0.331], ["O", 0.6278, 0.512, 0.9635], ["O", 0.8532, 0.2049, 0.9501], ["Y", 0.8005, 0.8715, 0.8405], ["O", 0.5562, 0.2018, 0.9503], ["Lu", 0.6499, 0.6335, 0.6098], ["Y", 0.2024, 0.2186, 0.3586], ["O", 0.5273, 0.5259, 0.4908], ["Y", 0.845, 0.6433, 0.3447], ["O", 0.0935, 0.1145, 0.5124], ["O", 0.2648, 0.1239, 0.2151], ["O", 0.8361, 0.974, 0.5189], ["Lu", 0.2336, 0.048, 0.8228], ["O", 0.8122, 0.2125, 0.4474], ["Lu", 0.4253, 0.563, 0.89], ["O", 0.9155, 0.7884, 0.2388], ["Lu", 0.7062, 0.2179, 0.8267], ["O", 0.4807, 0.6166, 0.7176], ["O", 0.7819, 0.5137, 0.7009], ["O", 0.0655, 0.3904, 0.7312], ["O", 0.5257, 0.9844, 0.6256], ["Lu", 0.944, 0.4542, 0.0981], ["Lu", 0.111, 0.8005, 0.8042], ["Lu", 0.4513, 0.3898, 0.3441], ["Lu", 0.7892, 0.5869, 0.8737], ["O", 0.9737, 0.498, 0.2767], ["Lu", 0.8967, 0.08, 0.6605], ["O", 0.3459, 0.0972, 0.4484], ["O", 0.8235, 0.2593, 0.6907], ["O", 0.9381, 0.4553, 0.9112], ["Y", 0.2933, 0.5513, 0.1361], ["Lu", 0.2515, 0.2676, 0.0983], ["O", 0.5235, 0.5018, 0.2151], ["Lu", 0.4108, 0.4631, 0.63], ["N", 0.4747, 0.9213, 0.121]]}, "run_times": ["r²SCAN and HSE06 on the channel's crystal in our DFT code (4 atoms): 11 s on 16 vCPUs (Intel Xeon).", "melt, quench and vibrations of the glass with PET-MAD, 6 runs (97 atoms): 1,347 to 1,767 s each on 4 vCPUs (AMD EPYC).", "r²SCAN relaxation of the glass in our DFT code, 6 runs (97 atoms): 278 to 1,347 s each on 16 vCPUs (Intel Xeon).", "levels of the glass in our DFT code, once with HSE06 and twice with dielectric-dependent PBE0, 6 runs (97 atoms): 680 to 1,071 s each on 16 vCPUs (Intel Xeon).", "melt and quench of the insulator on the channel with PET-MAD, 10 runs (281 atoms): 1,220 to 1,820 s each on 16 vCPUs (AMD EPYC).", "r²SCAN relaxation of the stack in our DFT code, 10 runs (371 atoms): 528 to 1,780 s each on 16 vCPUs (Intel Xeon)."]}